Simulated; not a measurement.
{"formula": "Bi3InS6", "space_group": "Cmc2_1", "property": "spin–orbit splittings at the band edges", "method": {"name": "r²SCAN with spin–orbit coupling", "program": "dft", "known_error": "In our tests on 11 semiconductors with no atom heavier than tellurium, r²SCAN's split-off energies were typically 5% under the measured ones (in Carrier and Wei, arXiv:cond-mat/0403409), while its gaps are usually too narrow, and its spin splittings have had only one test against measurement (Sakano et al., arXiv:1205.3005)."}, "notes": ["The bands, and so the gap, were made self-consistent with spin–orbit coupling, with no atom moved.", "Coordinates of k are in the reciprocal axes of the conventional cell.", "The remaining notes are on the crystal's structure and ground state.", "Without spin–orbit coupling, the gap in r²SCAN+rVV10 of a compound of Pb, Bi or Po can be far wider than the real one, as it is in PbTe and Bi₂Te₃.", "With spin–orbit coupling a gap in r²SCAN+rVV10 is usually too narrow, so it needn't be nearer the real one than the gap without."], "structure": {"cell": {"a": 11.064, "b": 13.673, "c": 6.662}, "sites": [["Bi", "4a", 0, 0.0997, 0], ["Bi", "8b", 0.1879, 0.3968, 0.0693], ["In", "4a", 0, 0.3024, 0.6058], ["S", "4a", 0, 0.2775, 0.2459], ["S", "4a", 0, 0.4632, 0.7747], ["S", "8b", 0.1617, 0.03, 0.2828], ["S", "8b", 0.1707, 0.2299, 0.7981]], "relaxed_in": "r²SCAN+rVV10", "starting_structure": "a calculated one from the Alexandria database"}, "values": {"r²SCAN_gap_without_the_coupling_eV": 1.76, "r²SCAN_gap_with_the_coupling_eV": 1.18, "valence_top_at": "near k = (0.5, 0.5, 0.42)", "conduction_bottom_at": "near k = (0.48, 0, 0.16)", "valence_spin_splitting_meV": 21, "conduction_spin_splitting_meV": 640}, "ground_state": {"method": "r²SCAN+rVV10", "program": "dft", "energy_above_hull_meV_per_atom": 61, "magnetic_order": "none"}, "notes_on_the_results": {"notes": ["Without the coupling, neither edge is a threefold level that lies clear of the other bands, so no split-off energy is given.", "Spins at the valence edge: the band's two branches lie 21 meV apart. The edge lies 0.079 Å⁻¹ from the zone-boundary point k = (0.5, 0.5, 0.5), where time reversal makes them meet, and 12 meV higher than the band there. The mean of the two branches is higher at the edge too, and without the coupling the edge already lies 0.10 Å⁻¹ from that point. So it has been moved by something besides the splitting, and no linear coefficient describes it. Close to that point the band's branches part by 2αk, with α of 0.31 eV Å along [0 0 1] and next to nothing across it, which doesn't count as the edge's.", "Spins at the conduction edge: the next level's spin isn't opposed to the edge's. The edge and the nearest level with an opposed spin lie 639 meV apart, with their spins along [0 1 0]. The edge is a valley away from the k-points at which time reversal makes them meet, so it has no linear coefficient. Of such points the band comes nearest to the edge at Γ, 172 meV higher, near which its branches part by 2αk, with α of 1.03 eV Å along [0 1 0] and next to nothing across it."]}, "run_times": {"this_property": ["r²SCAN single point, 2 runs (20 atoms): 11 s (16 k-points) and 32 s (90 k-points) on 4 vCPUs (AMD EPYC).", "r²SCAN single point with band energies, 2 runs (20 atoms, 16 k-points, bands at 50 k-points): 15 to 20 s each on 16 vCPUs (AMD EPYC).", "r²SCAN+SOC single point with band energies (20 atoms, 16 k-points, with a search for the band edges over many further k-points): 81 s on 16 vCPUs (AMD EPYC).", "Together these used 34 vCPU-minutes."]}}